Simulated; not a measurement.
{"formula": "BaNiO3", "space_group": "P6_3/mmc", "property": "Bader charges", "method": {"name": "r²SCAN+U (U = 2.4 eV on Ni), with Bader's analysis of the density", "program": "our DFT code", "known_error": "In our tests on over 100 crystals, our DFT code's and VASP's mean charges of an element differed by 0.01 e in the median, and by about 0.3 e at most, in perchlorates, where our DFT code's match a calculation with all the electrons."}, "notes": ["A Bader charge is not an oxidation state: in a salt it's usually smaller, and in an alloy it also counts how the atoms share the space.", "Our own script averages the atoms' charges, and gives any maximum of the density on a bond between two like atoms of a non-metal or metalloid to those atoms.", "The remaining notes are on the crystal's structure and ground state.", "In a compound of low-spin Fe, Co or Ni without moments, the gap in r²SCAN+U can be too wide as well as too narrow."], "values": {"mean_charges_e": {"Ba": 1.65, "Ni": 1.48, "O": -1.04}, "mean_basin_volumes_Å3": {"Ba": 22.6, "Ni": 6.5, "O": 12.3}}, "structure": {"cell": {"a": 5.65, "c": 4.779}, "sites": [["Ba", "2c", "1/3", "2/3", 0.25], ["Ni", "2a", 0, 0, 0], ["O", "6h", 0.8531, 0.7062, 0.25]], "relaxed_in": "r²SCAN+U (U = 2.4 eV on Ni)", "starting_structure": "a calculated one from the Materials Project"}, "ground_state": {"method": "r²SCAN+U", "program": "our DFT code", "energy_above_hull_meV_per_atom": 0, "magnetic_order": "none"}, "notes_on_the_results": {"notes": ["The remaining notes are on the crystal's structure and ground state.", "The crystal's relaxation began in space group P6_3mc with 10 atoms in the primitive cell, and ended within 0.03 Å of the higher symmetry of space group P6_3/mmc."]}, "run_times": {"this_property": ["Our DFT code, r²SCAN+U single point with Bader charges (10 atoms, 392 k-points): 12 s on 4 vCPUs (AMD EPYC)."]}}